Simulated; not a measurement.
{"film": "hydrogenated amorphous silicon carbide (SiC:H) with 42% H", "guest": "Cr", "method": "Plane-wave PAW DFT in our DFT code, at Γ, in fixed periodic cells with one added atom of the guest. Many starts were proposed by a learned potential, and r²SCAN found every structure here, with a cutoff of 330 eV, coarse grids and a held total spin. Energies are single points at those structures, with a free spin and the program's search for lower electronic states, in r²SCAN, r²SCAN+rVV10 and PBEsol at 570 eV, and in HSE06 and DD-PBE0 at 510 eV. (The cutoffs are smooth, and the program's warnings quote their upper ends, 10% higher.) Another method may prefer another site, spin or path than r²SCAN's. DD-PBE0 is PBE0 with 1/ε∞ of exact exchange, here 0.24. A full shell with a wide gap was tested for a magnetic state only in r²SCAN. There is no spin–orbit coupling, and no thermal or zero-point term. A cell's highest filled and lowest empty Kohn–Sham levels are given where they lie at the guest, shifted for its images, which can put them outside the gap.", "cells": "The film is modelled by 5 periodic cells, with no surface, which were chosen from 12 for a low energy and a wide gap. Each was built from chosen groups, with no dangling bond, by Wooten, Winer and Weaire's bond switching on our own rough springs, at a chosen 1.95 g/cm³, so its chemistry is assumed, and a deposited film has more defects. The learned potential PET-MAD-S 1.6 then relaxed each, with or without a brief anneal, and kept whichever of 70 or more local disturbances lowered it, and r²SCAN+rVV10 relaxed it to zero stress. This record uses 3 of them.", "check_against_measurements": "We found no measured energy of solution or charge level to check these against. Ten ions' bonds in silica, two silicate glasses and As₂Se₃ were a mean of 3.7% from those in X-ray absorption, and mostly too long, which missed our mark of 3%. The measured ions have compensating charges nearby, which these lack, and six are in a glass of another composition.", "known_errors": "Cells scatter by a median 0.14 eV, and in 10 trials another seed's first search moved the stablest energy by a mean of 0.15 eV (each about 6% of a typical one), and at worst by 0.65 eV. In cells four times as large, 9 energies at charge +1 moved by a mean of 0.02 eV (about 1%), 16 at +2 by 0.10 eV (2%), and 10 at higher charges by 0.25 eV (5%), and at worst by 0.53 eV. About a tenth of charged sites have a potential that is centred away from the guest, and can be further off. VASP's r²SCAN, at the same structures, differed from 21 energies of solution by a mean of 0.04 eV (1.5%). A search twice as hard found a site over 0.1 eV lower for 16 of 81 charges, and ended that much higher for 3. Real films have rarer and deeper sites, and other defects, than a few small cells do, and their density may differ.", "film_alone": {"atoms_in_a_cell": {"Si": 40, "C": 44, "H": 60}, "density_g_per_cm3": 1.98, "r²SCAN_permittivity_at_Γ_as_a_median_of_three_cells": {"static": 5.76, "optical": 4.25}, "gap_at_Γ_eV": {"r²SCAN": 3.09, "r²SCAN+rVV10": 3.06, "PBEsol": 2.67, "HSE06": 3.7, "DD-PBE0": 4.37}}, "definitions": "An energy of solution is that of moving one atom from its own crystal (antiferromagnetic bcc Cr, relaxed in each semilocal method on a dense mesh), or from the vacuum, to the lowest site found in a cell. Any electrons go to or from the middle of that method's gap. A real contact sets another Fermi level, and each eV higher adds the charge × 1 eV, so a negative energy needn't mean that the metal dissolves. A charge is the whole cell's, and needn't be the guest's oxidation state. Its images are corrected by Kumagai and Oba's scheme. Charges from 0 to +3 were tried. A learned potential relaxed over 100 starts in a cell, in its voids and its bonds, and at each charge r²SCAN relaxed the lowest few and some others. In cell 1 r²SCAN also started from low sites found there for La. The guest replaces no atom, so a slow reaction with the film could end lower. A charge has values only if r²SCAN leaves no loose electron, hole or spin in the film in at least half of the cells, though the film's own bonds may take up or give a pair of electrons. A level under 0 or over the gap lies in a band. Two of the film's atoms count as bonded up to 0.33 Å over their covalent radii's sum, unless both are Si, Ge, B or P and they share two or more N, O or C neighbours. A bond is listed as broken or made only if their distance also changes by over 0.5 Å, and a metal's contacts with metals, Si or Ge aren't listed.", "stablest_charge_at_mid-gap": {"r²SCAN": "0", "r²SCAN+rVV10": "0", "PBEsol": "0", "HSE06": "0", "DD-PBE0": "0"}, "its_mean_energy_of_solution_eV": {"from_its_crystal": {"r²SCAN": 1.61, "r²SCAN+rVV10": 1.56, "PBEsol": 2.26}, "from_the_free_atom": {"r²SCAN": -1.88, "r²SCAN+rVV10": -2.18, "PBEsol": -2.49, "HSE06": -1.36, "DD-PBE0": -1.39}}, "references'_moments_μB": {"the_free_atom": 6.0, "an_atom_of_its_crystal": {"r²SCAN": 2.4, "r²SCAN+rVV10": 2.4, "PBEsol": 0.0}}, "mean_charge_levels_over_the_valence_edge_eV": {"r²SCAN": {"+3/+2": -0.83, "+2/+1": -0.37, "+1/0": 0.86}, "r²SCAN+rVV10": {"+3/+2": -0.84, "+2/+1": -0.36, "+1/0": 0.85}, "PBEsol": {"+3/+2": -0.85, "+2/+1": -0.44, "+1/0": 0.8}, "HSE06": {"+3/+2": -0.73, "+2/+1": 0.19, "+1/0": 1.23}, "DD-PBE0": {"+3/+2": -0.38, "+2/+1": 0.51, "+1/0": 1.56}}, "methods_agree_on": {"the_stablest_charge": true, "the_sign_from_its_crystal": true, "the_sign_from_the_free_atom": true}, "by_charge": {"0": {"mean_from_its_crystal_eV": {"r²SCAN": 1.61, "r²SCAN+rVV10": 1.56, "PBEsol": 2.26}, "mean_from_the_free_atom_eV": {"r²SCAN": -1.88, "r²SCAN+rVV10": -2.18, "PBEsol": -2.49, "HSE06": -1.36, "DD-PBE0": -1.39}, "r²SCAN_lowest_sites": {"cell 1": {"from_its_crystal_eV": 2.24, "film's_bonds_changed": {"broken": {"Si–H": 1}}, "neighbours_Å": "H 1.69, H 1.99, H 2.02, Si 2.45, Si 2.62", "cell's_moment_μB": 4.0, "guest's_Hirshfeld_moment_μB": 3.58, "highest_filled_level": {"over_the_film's_valence_edge_eV": 0.94, "share_on_the_guest": 0.58}, "lowest_empty_level": {"over_the_film's_valence_edge_eV": 2.44, "share_on_the_guest": 0.32}, "atoms_within_3.6_Å_of_the_guest_xyz": "H 0.33 0.16 1.65; H 1.35 -1.09 -0.98; H -0.23 -2.01 -0.11; H -1.96 1.23 0.15; Si 0.48 2.37 -0.39; C -2.18 0.81 -0.84; Si 0.78 -0.64 -2.33; Si -0.87 1.24 -2.13; H 2.67 -0.09 0.38; C -0.53 -3.05 0.09; Si -3.00 -0.88 -0.70; H -1.29 2.64 1.36; C -0.34 3.16 1.24; H 0.26 2.76 2.07; C 3.49 0.62 0.45; C -2.92 -1.79 1.03"}, "cell 2": {"from_its_crystal_eV": 0.97, "film's_bonds_changed": {"broken": {"Si–C": 3}, "made": {"Si–Si": 1, "Si–C": 1}}, "neighbours_Å": "H 1.87, H 1.96, C 1.99, C 2.11", "cell's_moment_μB": 4.0, "guest's_Hirshfeld_moment_μB": 3.43, "highest_filled_level": {"over_the_film's_valence_edge_eV": 0.91, "share_on_the_guest": 0.56}, "lowest_empty_level": {"over_the_film's_valence_edge_eV": 1.98, "share_on_the_guest": 0.35}, "atoms_within_3.6_Å_of_the_guest_xyz": "H -1.47 -1.15 0.03; H -0.58 0.33 1.84; C 1.21 1.55 -0.34; C 1.37 -1.29 0.94; Si 0.27 -0.83 2.39; Si -0.93 -2.17 -1.02; Si 2.18 0.71 -1.72; C -0.91 -1.06 -2.59; H -2.48 1.49 0.65; Si 1.20 -2.72 -0.28; Si 0.06 2.77 -1.24; H -0.31 2.36 2.03; H -1.88 -1.63 2.02; Si 2.04 2.16 1.27; Si 3.09 -0.64 0.86; H -2.98 0.20 -1.39; Si 0.85 -0.50 -3.18; Si -2.12 0.48 -2.58; C -1.14 -2.01 2.72"}, "cell 3": {"from_its_crystal_eV": 1.61, "film's_bonds_changed": {"broken": {"Si–C": 2, "C–H": 1}, "made": {"Si–H": 1, "Si–C": 1}}, "neighbours_Å": "H 1.84, C 2.07, C 2.10, H 2.11, C 2.34, Si 2.47", "cell's_moment_μB": 4.0, "guest's_Hirshfeld_moment_μB": 3.35, "highest_filled_level": {"over_the_film's_valence_edge_eV": 0.33, "share_on_the_guest": 0.34}, "lowest_empty_level": {"over_the_film's_valence_edge_eV": 2.36, "share_on_the_guest": 0.45}, "atoms_within_3.6_Å_of_the_guest_xyz": "H 0.92 1.29 0.92; C 1.44 -1.26 0.79; C -1.06 1.71 -0.61; H -1.56 -1.35 0.44; C 0.12 -1.18 -2.01; Si 2.21 0.40 0.93; Si -0.70 0.91 -2.19; H -0.50 0.79 2.42; Si 1.27 -2.21 -0.82; Si -2.30 1.38 0.72; C -1.58 0.67 2.36; C -1.84 -2.08 1.22; C 3.09 0.65 -0.66; Si -1.67 -1.61 -2.55; H -2.47 -2.05 -1.37; Si 2.38 0.97 -2.43; Si 1.56 -2.07 2.41; C 0.68 1.67 -3.11; Si -0.67 3.50 -0.50"}}}, "+1": {"mean_from_its_crystal_eV": {"r²SCAN": 2.29, "r²SCAN+rVV10": 2.25, "PBEsol": 2.8}, "mean_from_the_free_atom_eV": {"r²SCAN": -1.2, "r²SCAN+rVV10": -1.5, "PBEsol": -1.95, "HSE06": -0.74, "DD-PBE0": -0.76}, "r²SCAN_lowest_sites": {"cell 1": {"from_its_crystal_eV": 2.7, "charge_correction_in_that_eV": 0.3, "film's_bonds_changed": "none", "neighbours_Å": "H 1.89, H 1.92, H 2.19, H 2.27, Si 2.88", "cell's_moment_μB": 5.0, "guest's_Hirshfeld_moment_μB": 4.35, "highest_filled_level": {"over_the_film's_valence_edge_eV": 0.27, "share_on_the_guest": 0.71}, "atoms_within_3.6_Å_of_the_guest_xyz": "H 1.03 1.02 1.22; H -0.63 -1.78 -0.33; H 1.31 -1.72 0.32; H -1.99 1.01 -0.39; H -0.60 0.48 -2.27; H -1.43 -0.03 2.06; C 0.36 0.98 -2.31; H 0.28 1.91 -1.75; Si 2.33 1.55 0.53; Si 1.98 -0.02 -2.09; H -1.24 -0.97 -2.53; C 2.99 0.16 -0.46; H 3.01 -0.73 0.16; Si -3.10 0.15 0.20; C -2.53 0.01 1.98; Si 1.69 -2.68 -0.78; Si -1.86 -2.63 -0.65; C 1.44 -1.85 -2.46"}, "cell 2": {"from_its_crystal_eV": 1.78, "charge_correction_in_that_eV": 0.29, "film's_bonds_changed": {"broken": {"Si–C": 3}, "made": {"Si–Si": 1, "Si–C": 1}}, "neighbours_Å": "H 1.71, H 1.87, C 1.95, C 2.06", "cell's_moment_μB": 3.0, "guest's_Hirshfeld_moment_μB": 2.8, "lowest_empty_level": {"over_the_film's_valence_edge_eV": 0.61, "share_on_the_guest": 0.5}, "atoms_within_3.6_Å_of_the_guest_xyz": "H -0.47 0.37 1.61; H -1.50 -1.12 0.07; C 1.11 1.57 -0.30; C 1.33 -1.27 0.92; Si 0.27 -0.84 2.40; Si -1.02 -2.15 -0.99; Si 2.13 0.76 -1.70; C -0.98 -1.01 -2.54; Si 1.14 -2.72 -0.30; H -2.54 1.54 0.66; Si -0.03 2.81 -1.22; H -0.39 2.39 2.04; H -2.02 -1.31 2.15; Si 3.06 -0.59 0.86; Si 1.98 2.21 1.31; Si 0.77 -0.46 -3.16; H -3.05 0.25 -1.35; Si -2.20 0.53 -2.54; C -1.27 -1.84 2.73"}, "cell 3": {"from_its_crystal_eV": 2.39, "charge_correction_in_that_eV": 0.26, "film's_bonds_changed": {"broken": {"Si–C": 2}}, "neighbours_Å": "C 2.02, C 2.08, C 2.23, Si 2.31, C 2.32, Si 2.54", "cell's_moment_μB": 3.0, "guest's_Hirshfeld_moment_μB": 2.7, "lowest_empty_level": {"over_the_film's_valence_edge_eV": 0.96, "share_on_the_guest": 0.45}, "atoms_within_3.6_Å_of_the_guest_xyz": "C -0.34 -1.99 -0.02; C 1.34 0.95 1.27; C -1.73 0.02 -1.41; Si 2.10 -0.14 -0.95; C -1.62 0.02 1.66; Si -2.31 1.04 0.16; Si -0.14 0.91 2.44; Si -0.94 -1.74 -1.72; H 0.53 2.29 -1.35; H -1.49 0.70 -2.22; Si -1.54 -1.90 1.35; H -0.80 3.07 -0.13; H -2.71 -0.40 -1.64; Si 2.13 -0.46 2.34; Si 1.08 -3.04 0.36; C -1.85 2.80 -0.26; C 0.38 -1.66 -3.02; Si 1.80 2.78 1.11; C 2.39 0.76 -2.53; C 2.20 -2.28 1.71"}}}, "+2": {"mean_from_its_crystal_eV": {"r²SCAN": 4.21, "r²SCAN+rVV10": 4.14, "PBEsol": 4.57}, "mean_from_the_free_atom_eV": {"r²SCAN": 0.72, "r²SCAN+rVV10": 0.39, "PBEsol": -0.17, "HSE06": 0.92, "DD-PBE0": 0.91}, "r²SCAN_lowest_sites": {"cell 1": {"from_its_crystal_eV": 4.46, "charge_correction_in_that_eV": 1.1, "film's_bonds_changed": "none", "neighbours_Å": "H 1.74, H 1.82, H 1.94, C 2.34, C 2.51, Si 2.53", "cell's_moment_μB": 4.0, "guest's_Hirshfeld_moment_μB": 3.69, "lowest_empty_level": {"over_the_film's_valence_edge_eV": -0.26, "share_on_the_guest": 0.5}, "atoms_within_3.6_Å_of_the_guest_xyz": "H 0.69 -1.51 0.53; H -1.34 -1.21 -0.19; H 0.34 1.42 1.27; C 2.26 0.49 -0.35; H 2.44 -0.40 0.24; C -0.25 1.30 -2.14; Si 1.40 0.32 -2.08; H -1.22 0.82 -2.08; Si 1.69 1.95 0.66; Si 1.05 -2.39 -0.74; H -0.29 2.23 -1.56; C 0.79 -1.51 -2.38; H -2.07 0.39 2.11; H -2.74 1.43 -0.34; H -1.88 -0.59 -2.47; Si -2.52 -2.23 -0.54; H 0.43 -2.51 2.41; Si -1.07 -1.72 -2.97"}, "cell 2": {"from_its_crystal_eV": 3.82, "charge_correction_in_that_eV": 1.09, "film's_bonds_changed": {"broken": {"Si–C": 1}, "made": {"Si–H": 1}}, "neighbours_Å": "H 1.85, H 1.89, H 1.96, H 2.01, C 2.08", "cell's_moment_μB": 4.0, "guest's_Hirshfeld_moment_μB": 3.55, "lowest_empty_level": {"over_the_film's_valence_edge_eV": 0.64, "share_on_the_guest": 0.46}, "atoms_within_3.6_Å_of_the_guest_xyz": "H 0.56 1.52 0.90; H -0.91 -0.58 1.55; H -1.05 1.56 -0.54; H 0.72 -1.73 -0.72; C 0.99 0.58 -1.73; C 0.88 -2.09 0.31; Si -0.69 -2.13 1.46; Si -0.20 2.03 -1.79; Si 2.05 1.53 1.13; H -1.31 -1.88 -1.62; Si 0.41 -0.67 -3.00; H -0.27 0.35 3.16; Si 2.79 -1.57 0.66; C -1.25 -1.50 -2.65; H 0.57 -1.19 3.15; H -2.94 -1.71 0.54; C 2.98 0.05 1.73; H -2.98 1.51 1.04"}, "cell 3": {"from_its_crystal_eV": 4.34, "charge_correction_in_that_eV": 1.09, "film's_bonds_changed": "none", "neighbours_Å": "H 1.84, H 1.88, C 2.16, C 2.28", "cell's_moment_μB": 4.0, "guest's_Hirshfeld_moment_μB": 3.64, "lowest_empty_level": {"over_the_film's_valence_edge_eV": -0.17, "share_on_the_guest": 0.55}, "atoms_within_3.6_Å_of_the_guest_xyz": "H 0.23 1.43 -1.13; H -1.48 -0.44 -1.07; C 1.99 -0.54 0.66; C -0.62 -2.04 0.82; Si -1.06 -1.97 -1.00; Si 0.98 -1.67 1.82; H -1.50 -1.76 1.39; H -2.23 0.42 1.51; H -0.13 0.10 2.73; Si 2.11 -1.50 -0.95; C 0.56 -1.99 -1.93; Si 2.86 1.18 0.81; H 0.36 -1.45 -2.85; Si 1.33 2.38 -1.76; H 1.05 2.20 2.26; C 0.48 -0.65 3.28"}}}, "+3": {"mean_from_its_crystal_eV": {"r²SCAN": 6.58, "r²SCAN+rVV10": 6.51, "PBEsol": 6.76}, "mean_from_the_free_atom_eV": {"r²SCAN": 3.09, "r²SCAN+rVV10": 2.76, "PBEsol": 2.02, "HSE06": 3.5, "DD-PBE0": 3.48}, "r²SCAN_lowest_sites": {"cell 1": {"from_its_crystal_eV": 6.93, "charge_correction_in_that_eV": 2.22, "film's_bonds_changed": "none", "neighbours_Å": "H 1.74, H 1.80, H 1.94, C 2.40, C 2.50, Si 2.53", "cell's_moment_μB": 5.0, "guest's_Hirshfeld_moment_μB": 3.7, "atoms_within_3.6_Å_of_the_guest_xyz": "H 0.72 -1.49 0.55; H -1.31 -1.22 -0.19; H 0.39 1.40 1.29; C 2.32 0.51 -0.36; C -0.22 1.30 -2.12; H -1.18 0.81 -2.06; H 2.49 -0.39 0.23; Si 1.43 0.32 -2.07; Si 1.73 1.94 0.67; Si 1.07 -2.39 -0.71; H -0.27 2.23 -1.55; C 0.81 -1.51 -2.36; H -2.03 0.40 2.13; H -2.70 1.43 -0.34; H -1.87 -0.59 -2.46; Si -2.49 -2.24 -0.52; H 0.46 -2.53 2.43; Si -1.05 -1.72 -2.95"}, "cell 2": {"from_its_crystal_eV": 6.34, "charge_correction_in_that_eV": 2.32, "film's_bonds_changed": {"broken": {"Si–Si": 1, "Si–C": 3}, "made": {"Si–Si": 1, "Si–C": 1}}, "neighbours_Å": "H 1.74, H 1.80, C 2.06, C 2.10, C 2.70", "cell's_moment_μB": 3.0, "guest's_Hirshfeld_moment_μB": 2.82, "lowest_empty_level": {"over_the_film's_valence_edge_eV": -1.07, "share_on_the_guest": 0.33}, "atoms_within_3.6_Å_of_the_guest_xyz": "H -0.44 0.42 1.63; H -1.39 -1.11 0.27; C 1.31 -1.21 1.01; C 1.07 1.77 -0.33; Si -0.99 -2.15 -0.84; Si 0.26 -0.78 2.52; C -0.95 -0.96 -2.34; Si 2.14 0.81 -1.62; Si 1.17 -2.69 -0.17; H -2.48 1.58 0.83; Si -0.24 2.87 -1.04; Si 0.79 -0.46 -3.02; Si 3.05 -0.53 0.98; H -3.05 0.25 -1.14; H -0.42 2.38 2.21; Si -2.23 0.53 -2.35; Si 1.97 2.29 1.43; H -2.05 -1.22 2.35; C 3.47 -0.13 -0.80"}, "cell 3": {"from_its_crystal_eV": 6.47, "charge_correction_in_that_eV": 2.06, "film's_bonds_changed": {"broken": {"Si–C": 2, "Si–Si": 1}}, "neighbours_Å": "C 2.02, C 2.09, C 2.23, Si 2.32, C 2.32, Si 2.54", "cell's_moment_μB": 3.0, "guest's_Hirshfeld_moment_μB": 2.7, "highest_filled_level": {"over_the_film's_valence_edge_eV": -1.88, "share_on_the_guest": 0.46}, "atoms_within_3.6_Å_of_the_guest_xyz": "C -0.33 -1.99 -0.02; C 1.34 0.93 1.30; C -1.74 0.00 -1.39; Si 2.10 -0.18 -0.97; C -1.59 0.04 1.70; Si -2.31 1.04 0.16; Si -0.09 0.88 2.49; Si -0.97 -1.77 -1.71; H 0.51 2.25 -1.40; Si -1.53 -1.90 1.35; H -1.55 0.68 -2.23; H -2.73 -0.44 -1.58; H -0.81 3.08 -0.16; Si 2.17 -0.47 2.33; Si 1.09 -3.04 0.34; C -1.85 2.81 -0.27; Si 1.79 2.75 1.04; C 0.35 -1.69 -3.03; C 2.37 0.71 -2.57"}}}}, "doubts": ["Some of these results are doubtful; see the notes after them."], "notes_on_the_results": {"doubts": ["No lower charge than the stablest was tried.", "At charge +3 in cell 1, in r²SCAN, r²SCAN+rVV10, PBEsol, HSE06 and DD-PBE0, a hole lies in the film, or in a new bond between its anions.", "At charge +3 in cell 1, the state in r²SCAN, r²SCAN+rVV10, PBEsol, HSE06 and DD-PBE0 has a moment of about 5 μB, but the structure was found with 3.", "At charge +3 in cell 3, in PBEsol, a hole lies in the film, or in a new bond between its anions."]}, "run_times": ["the guest's starting places, by geometry alone, 3 runs: 13 to 15 s each on 4 vCPUs (AMD EPYC 9755).", "relaxations with a learned potential, and not DFT, 24 runs (145 atoms): 3 to 33 s each on one shared H100.", "relaxations at each charge, in r²SCAN at the searches' cutoff, in our DFT code, 3 runs (145 atoms): 257 to 346 s each on one H100.", "relaxations at each charge, in r²SCAN at the searches' cutoff, in our DFT code, 4 runs (145 atoms): 387 to 1,245 s each on 4 vCPUs (AMD EPYC 9755).", "relaxations of the film with the guest taken out, in r²SCAN at the searches' cutoff, in our DFT code, 5 runs (144 atoms): 136 to 341 s each on 4 vCPUs (AMD EPYC 9755).", "single points in r²SCAN, with the search for lower states, in our DFT code, 4 runs (144 atoms): 35 to 135 s each on 8 vCPUs (AMD EPYC 9755).", "single points in r²SCAN, then r²SCAN+rVV10, then PBEsol, with the search for lower states, in our DFT code, 15 runs (144 to 145 atoms): 31 to 454 s each on 8 vCPUs (AMD EPYC, AMD EPYC 9755).", "single points in HSE06, then DD-PBE0, with the search for lower states, in our DFT code, 3 runs (144 atoms): 13 to 19 s each on one H200.", "single points in HSE06, then DD-PBE0, with the search for lower states, in our DFT code, 12 runs (145 atoms): 25 to 47 s each on one H100.", "the free atom in r²SCAN, in our DFT code (1 atoms): 26 s on 8 vCPUs (AMD EPYC).", "the free atom in r²SCAN+rVV10, in our DFT code (1 atoms): 35 s on 8 vCPUs (AMD EPYC).", "the free atom in PBEsol, in our DFT code (1 atoms): 19 s on 8 vCPUs (AMD EPYC).", "the free atom in HSE06, in our DFT code (1 atoms): 29 s on 8 vCPUs (AMD EPYC).", "the free atom in DD-PBE0, in our DFT code (1 atoms): 40 s on 8 vCPUs (AMD EPYC 9755).", "the guest's own crystal, relaxed in r²SCAN, in our DFT code (2 atoms): 11 s on 8 vCPUs (AMD EPYC).", "the guest's own crystal, relaxed in r²SCAN+rVV10, in our DFT code (2 atoms): 11 s on 8 vCPUs (AMD EPYC).", "the guest's own crystal, relaxed in PBEsol, in our DFT code (2 atoms): 16 s on 8 vCPUs (AMD EPYC)."]}